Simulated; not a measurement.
{"formula": "Ca2Pt3AuZn4", "space_group": "P-4m2", "property": "optical response and colour of a metal", "method": {"name": "r²SCAN", "program": "dft", "known_error": "In our tests on 21 metals, its reflectance near 633 nm missed the measured one by 4 percentage points in the median, but by 19 to 28 in copper, TiN and AuAl₂, and in an earlier test by 38 in VN."}, "notes": ["The spectrum is that of independent particles, without local fields or spin–orbit coupling. The free electrons' damping isn't calculated, but taken as 0.1 eV. The transitions between bands are smeared by 0.1 eV, and their lifetimes, which would smooth peaks and dips, are left out.", "A reflectance is a flat surface's at normal incidence, and the colour is that of its mirror reflection in daylight. They and ε are means over polarisations. The film is free-standing and has that mean ε, and the sunlight is AM1.5G. The sphere is far smaller than the wavelength, and a value for a range is a mean over photon energy.", "The lowest plasmon is taken as the first energy at which ε₁ rises through zero with an ε₂ under 2, or under 5 if that zero is sharp. The strongest peak of energy loss can lie far higher. Over 8 eV ε₁ often grazes zero, so the plasmon can be many eV wide, and another zero could have counted. Its energy hasn't been tested against measurement."], "structure": {"cell": {"a": 4.087, "c": 11.11}, "sites": [["Ca", "2g", 0, 0.5, 0.2563], ["Pt", "1a", 0, 0, 0], ["Pt", "2g", 0, 0.5, 0.6383], ["Au", "1b", 0.5, 0.5, 0], ["Zn", "1c", 0.5, 0.5, 0.5], ["Zn", "1d", 0, 0, 0.5], ["Zn", "2g", 0, 0.5, 0.8599]], "relaxed_in": "r²SCAN", "starting_structure": "a calculated one from the Alexandria database"}, "values": {"unscreened_plasma_energy_of_free_electrons_eV": 4.72, "polarisation_of_plasmon_and_onset": "none, as they are those of the mean ε", "lowest_plasmon_eV": 10.4, "interband_onset_eV": null, "reflectance_percent": {"450 nm": 57, "550 nm": 65, "633 nm": 64, "650 nm": 64}, "permittivity_at_633_nm": {"ε1": -7.7, "ε2": 17}, "interband_ε2": {"0.5 eV": 67, "0.75 eV": 65, "1 eV": 45, "1.25 eV": 28, "1.5 eV": 21, "2 eV": 17, "3 eV": 8.4, "5 eV": 4.6}, "plasmonic_quality_−ε1/ε2_at_633_nm": 0.45, "colour_CIELAB": {"L*": 84, "a*": -4, "b*": 6, "C*": 7}, "sunlight_absorbed_by_an_opaque_piece_percent": 33, "daylight_through_a_10_nm_film_percent": 26, "width_of_hyperbolic_range_eV": 0.0, "absorption_of_a_small_sphere_in_water_um2_per_um3": {"400 to 700 nm": 22, "700 to 1350 nm": 4.7}, "mean_interband_ε2_from_800_to_2500_nm": 45}, "ground_state": {"method": "r²SCAN", "program": "dft", "energy_above_hull_meV_per_atom": 48, "magnetic_order": "none"}, "notes_on_the_results": {"notes": ["The mean ε₁ first rises through zero at 7.22 eV, but with an ε₂ of 2.7 that is too damped to count as a plasmon. With such a loss a zero counts only if its width is under a fifth of its energy, and this one's width is 3.90 eV. The lowest zero that is sharp, or has little loss, is the plasmon at 10.40 eV.", "Up to 8 eV, the mean ε₂ of the transitions between bands has a local peak of 71 at 0.6 eV. It is already over 1 at 0.3 eV, the lowest energy that is looked at, so no onset is given. A clear window, in which it stays under 1 just above the plasmon, is looked for only where the plasmon lies under 5 eV.", "At 633 nm, by axis, ε is −4.0 + 20i across c and −15 + 12i along c. Depending on the polarisation, it reflects 58% across c and 75% along c, a contrast of 18 points by the unrounded values.", "The absorption of a small sphere of it in water has no strong, clear peak between 0.5 and 5 eV, but rises to 96 μm² per μm³ by 5 eV. The sphere's plasmon needs ε₁ near −3.5 and a small ε₂.", "From 7.56 eV to 7.72 eV, ε₁ is negative for one polarisation and positive for another, and that is the widest of several such stretches. But to count as hyperbolic it has to be larger in size than ε₂ in both, and no such range is 0.05 eV wide. Within that stretch it comes nearest at 7.64 eV, where ε is 0.32 + 2.9i across c and −0.02 + 2.9i along c."]}, "run_times": {"this_property": ["r²SCAN single point with independent-particle optics (10 atoms, 324 k-points, 162-point k-mesh for the optics, 154 bands, k·p interpolation between the k-points): 2.4 min on 4 vCPUs (AMD EPYC)."]}}